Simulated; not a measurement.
{"formula": "Y2Ni6SiB", "space_group": "R-3m", "property": "orbital make-up of the electronic states", "method": {"name": "r²SCAN, with Löwdin's projections of the states", "program": "our DFT code", "known_error": "In our tests on 61 crystals, our DFT code and VASP agreed within 0.05 eV on a centre and 1 point on a share nine times in ten, but another choice of orbitals often changes a share by 10 to 60% of itself, and typically moves a centre by 0.1 eV, or by 0.3 for an early metal's d and 0.7 for a metal's p."}, "notes": ["Our DFT code projects the states on free atoms' orbitals, made orthogonal by Löwdin's method, and our own script averages over energy, so counts and shares are approximate.", "A shell's centre is the mean energy of the middle 80% of its filled states, over all its element's atoms, and its marks are the means around their 10% and 90% points. Its count includes its share of the bonds, so a formally empty shell has one too.", "Energies are from the Fermi level, and states are counted down to −12 eV, or −17 for Y 4d, Si 3p and B 2p. A shell may have gaps between its marks, so its centre is a mean and needn't be a level. Weight in a distant band can pull a mark far out, and the centre too.", "Densities of states are of both spins, and are converged to about 5%, except beside narrow peaks and in dips. Those at the Fermi level are averaged over about 0.1 eV, so beside a steep edge they take in its tail.", "The rest of the states lies in shells that aren't named, such as most elements' outer s, or in no orbital, as between the atoms. Most metals' empty p shells aren't projected on, so their neighbours' counts and shares take in part of that weight.", "The d shell of Y is wide enough to take in part of the neighbours' states, so its weight in the filled states and at the Fermi level can be too high."], "structure": {"cell": {"a": 5.334, "c": 16.79}, "sites": [["Y", "6c", 0, 0, 0.2797], ["Ni", "18h", 0.1537, 0.8463, 0.1089], ["Si", "3a", 0, 0, 0], ["B", "3b", 0, 0, 0.5]], "relaxed_in": "r²SCAN", "starting_structure": "a calculated one from the Alexandria database"}, "values": {"filled_shells": {"Y 4d": {"electrons_per_atom": 2.1, "centre_eV": -2.73, "lower_mark_eV": -6.2, "upper_mark_eV": -0.6}, "Ni 3d": {"electrons_per_atom": 8.9, "centre_eV": -2.21, "lower_mark_eV": -3.9, "upper_mark_eV": -1.1}, "Si 3p": {"electrons_per_atom": 3.2, "centre_eV": -3.95, "lower_mark_eV": -6.0, "upper_mark_eV": -1.1}, "B 2p": {"electrons_per_atom": 2.9, "centre_eV": -4.51, "lower_mark_eV": -6.1, "upper_mark_eV": -1.3}}, "states_at_the_fermi_level_per_eV_per_atom": 0.7, "mean_states_per_eV_per_atom_in_ranges_from_the_fermi_level": {"−1.5 to 0 eV": 1.02, "−0.3 to 0 eV": 0.42, "0 to 0.3 eV": 0.69, "0 to 1.5 eV": 0.53}, "shares_at_the_fermi_level_percent": {"Ni 3d": 63, "Y 4d": 14, "Si 3p": 11, "B 2p": 3, "the rest": 10}, "states_at_the_fermi_level_per_eV_per_atom_of_its_element": {"Y 4d": 0.48, "Ni 3d": 0.74, "Si 3p": 0.79, "B 2p": 0.19}}, "ground_state": {"method": "r²SCAN", "program": "our DFT code", "energy_above_hull_meV_per_atom": 55, "magnetic_order": "none"}, "notes_on_the_results": {"notes": ["Within 1.5 eV of the Fermi level the density of states, per eV and atom and averaged over about 0.1 eV, is highest (2.34) at the lower end of that range. Within 1.5 eV of the Fermi level it is lowest (0.28) at −0.35 eV."]}, "run_times": {"this_property": ["Our DFT code, r²SCAN single point with density of states (10 atoms, 8×8×8 k-mesh, 15×15×15 k-mesh for the density of states): 24 s on 16 vCPUs (AMD EPYC)."]}}